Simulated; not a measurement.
{"formula": "Ca7Ag3N2", "space_group": "Cmmm", "property": "relaxed structure and formation energy", "method": {"name": "r²SCAN", "program": "dft", "known_error": "On alloys and other crystals with few anions or none in our tests, it missed measured formation enthalpies by 0.05 eV per atom and volumes by 1.5% on average. Its competing phases and elements may have used any of our builds. Put on one zero, their energies agreed within 0.13 meV per atom in nine of ten, but about one magnetic run in fifty ended in another state."}, "notes": ["A learned potential took the relaxation's first steps, and DFT finished it. No distortion of lower symmetry was looked for, except any that an order of spins or orbitals brings, so the crystal may be unstable against one.", "The hull is built from a list of measured and predicted phases of these elements, in the same method. Most of those were relaxed by a learned potential and then loosely by DFT, which in a few left the potential's cell as it was.", "In our tests the cohesive energies of 22 transition metals missed by 0.4 eV per atom on average, and a compound carries its elements' errors in proportion.", "The states at the Fermi level are averaged over about 0.1 eV.", "A label such as Ca1 counts that element's sites, in the structure's order.", "The formation energy is relative to fcc Ca, fcc Ag and N₂ molecules.", "Our list of phases has no other structure of this formula, so none was compared."], "structure": {"cell": {"a": 4.856, "b": 24.204, "c": 4.799}, "sites": [["Ca", "2a", 0, 0, 0], ["Ca", "4i", 0, 0.1979, 0], ["Ca", "4i", 0, 0.3997, 0], ["Ca", "4j", 0, 0.1, 0.5], ["Ag", "2c", 0.5, 0, 0.5], ["Ag", "4j", 0, 0.2882, 0.5], ["N", "4i", 0, 0.1018, 0]], "relaxed_in": "r²SCAN", "before_relaxation": {"source": "a calculated one, made by putting other elements into a structure from the Materials Project or the Crystallography Open Database and relaxing it with the learned potential PET-OMat", "space_group": "Cmmm", "cell": {"a": 4.901, "b": 24.335, "c": 4.83}, "sites": [["Ca", "2a", 0, 0, 0], ["Ca", "4i", 0, 0.198, 0], ["Ca", "4i", 0, 0.3999, 0], ["Ca", "4j", 0, 0.0998, 0.5], ["Ag", "2c", 0.5, 0, 0.5], ["Ag", "4j", 0, 0.2908, 0.5], ["N", "4i", 0, 0.102, 0]]}}, "values": {"formation_energy_eV_per_atom": -0.56, "energy_above_hull_meV_per_atom": 42, "cohesive_energy_eV_per_atom": 3.29, "band_gap_eV": 0.0, "states_at_fermi_level_per_eV_per_atom": 0.57, "unenhanced_sommerfeld_coefficient_mJ_per_K2_per_mol_of_atoms": 1.35, "density_g_per_cm3": 3.72, "volume_Å3_per_atom": 23.5, "magnetic_order": "none", "dimensions_of_bonding": 3, "is_polar": false, "nearest_neighbours_Å": {"Ca–N": 2.33, "Ag–Ag": 3.05, "Ca–Ag": 3.25}, "neighbours": {"Ca1, Ca3 and Ca4": "2 N at 2.40 to 2.46 Å (178 to 180° apart), 8 Ca at 3.37 to 3.43 Å and 4 Ag at 3.41 to 3.64 Å", "Ca2": "1 N at 2.33 Å, 6 Ag (2 at 3.25 and 4 at 3.43 Å) and 4 Ca (2 at 3.37 and 2 at 3.39 Å)", "Ag1": "12 Ca (8 at 3.41 and 4 at 3.43 Å) [cuboctahedron]", "Ag2": "2 Ag at 3.05 Å and 10 Ca at 3.25 to 3.64 Å [cuboctahedron]", "N": "6 Ca at 2.33 to 2.46 Å [NCa₆ octahedron]"}, "lowest_mixture_of_other_formulas": [{"formula": "CaAg", "space_group": "Cmcm", "share_of_atoms": 0.5, "formation_energy_eV_per_atom": -0.306, "structure_is_from": "the Materials Project"}, {"formula": "Ca2N", "space_group": "R-3m", "share_of_atoms": 0.5, "formation_energy_eV_per_atom": -0.897, "structure_is_from": "the Materials Project"}], "energy_above_that_mixture_meV_per_atom": 42}, "notes_on_the_results": {"notes": ["No moments survive from a start with parallel spins."]}, "run_times": {"relaxation_and_ground_state": ["The learned potential PET-MAD, first guess at the structure, which DFT may not use (12 atoms): 19 s on 4 vCPUs (AMD EPYC).", "r²SCAN single point, 3 runs (12 atoms): from 9 s (100 k-points, light settings) to 23 s (30 k-points, spin-polarised) on 4 vCPUs (AMD EPYC), summing to 48 s.", "r²SCAN single point (12 atoms, 360 k-points): 10 s on 16 vCPUs (AMD EPYC).", "r²SCAN relaxation (12 atoms, 128 k-points, 5 steps): 11 s on 16 vCPUs (AMD EPYC).", "r²SCAN single point with band energies (12 atoms, 160 k-points, bands at 150 k-points): 16 s on 16 vCPUs (AMD EPYC).", "Together these used 14 vCPU-minutes."]}}